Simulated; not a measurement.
{"title": "On bare β-Ga₂O₃(010), ZrCl₄ converts the oxide: one Ga atom leaves with Cl ligands, and the rest of the reagent stays", "sort": "conversion", "process": "A model of a step in thermal atomic layer etching. Materials and reagents are varied systematically, so this pair needn't be a known or workable etch.", "surface": "bare β-Ga₂O₃(010). The reacting atom is one of the top Ga atoms, chosen for its low coordination. It starts with 3 O as neighbours.", "notation": "Each energy is that of its equation's right side less the left, so it's negative where energy is released. What isn't in square brackets is a gas.", "series": [{"series": "On oxides, ZrCl₄ converts the oxide: a metal atom leaves with Cl ligands, and the rest of the reagent stays", "what_changes": "the surface", "here": "bare β-Ga₂O₃(010)"}, {"series": "On bare β-Ga₂O₃(010), a reagent converts the oxide: one Ga atom leaves with Cl ligands, and the rest of the reagent stays", "what_changes": "the reagent", "here": "ZrCl₄"}, {"series": "On bare β-Ga₂O₃(010), MCl₄ converts the oxide: one Ga atom leaves with Cl ligands, and the rest of the reagent stays", "what_changes": "the central atom M", "here": "Zr"}], "method": {"slab": "The slab was cut from the bulk crystal, with 6 planes, of which the lowest 2 are held. Its back is bare and relaxed. For this record DFT relaxed all but the 40 held atoms of the slab's 120 (Ga₄₈O₇₂), in a periodic cell of 11.59 by 12.21 Å at 104° (1.37 nm²) that is 27.5 Å high.", "dft": "Plane-wave PAW DFT in our DFT code, with a cutoff of 570 eV (around which the plane waves fade out), the Γ point alone, Gaussian smearing of 0.02 eV and a dipole correction. Each gas is one molecule in a box, at the same cutoff. Structures were converged on r²SCAN+rVV10's own forces, to 0.03 eV/Å unless a doubt says otherwise, by our optimiser, in which a learned potential only chooses the next point. Each energy is then a single point with a search for lower electronic states, magnetic ones included. The values in HSE06-D3(BJ), rev-vdW-DF2, RPBE and ωB97M-V are such single points on r²SCAN+rVV10's structures, and not those methods' own minima or saddles. RPBE has no dispersion term, so can put a state that dispersion binds, as it does a large adsorbed molecule, far too high.", "search": "Each changed surface was searched with the potential PET-MAD-S 1.6, learned from r²SCAN without spin, with D3(BJ) added, in 432 relaxations from random starts, short hot dynamics, ligands placed anew and hops of anions. Only forms in which every ligand is whole and bonded to some metal atom or the new centre, and no other metal atom has moved by over 1.6 Å, were counted. Those counts include a deeper search, from new starts and with more moves of anions, for the surface with 1 Zr in place of its Ga atom, and 1 Cl adsorbed. Molecules' shapes and spins were searched with the learned potential OrbMol-v2. DFT relaxed the lowest one or few of each, and its own lowest is given. A lower form may exist."}, "known_errors": ["This sort of step hasn't been checked against measurements on surfaces.", "A search with twice the effort and another seed led DFT to a form of one of the changed surfaces over 0.1 eV lower in 11 of 46 repeated cases (by up to 1.33 eV). Those repeats were made without any deeper search. On halides, slabs with 1.5 to 2.1 times the atoms changed 12 cases' energies by 0.076 eV on average (2.1% of their mean size), and by at most 0.22. VASP, on the same structures and where it found the same total moments, changed 26 cases' energies by 0.035 eV on average (1.3% of their mean size), and by at most 0.18. A finer k-mesh changed 24 cases' energies by 0.007 eV on average (0.2% of their mean size), and by at most 0.08.", "With two or more ligands on the atom, one search alone can miss a far lower form. ", "Molecules and crystals passed our check of the changes between like cases, against measured or tabulated enthalpies, which include the vibrations that these energies lack. r²SCAN+rVV10's mean errors, with their shares of the enthalpies' mean size, were 0.17 eV (5%) for 19 sublimations of halides, 0.10 eV (9%) for 13 gaseous dimers and adducts, 0.31 eV (33%) for 9 gas reactions that each exchange two to four F for Cl (half of it from InF₃ alone) and 0.33 eV (35%) for 4 reactions that form gaseous acetylacetonates. In the first two groups its values mostly lie above the enthalpies. On r²SCAN+rVV10's structures the four shares were 4, 8, 50 and 52% in HSE06-D3(BJ); 11, 10, 39 and 46% in rev-vdW-DF2; 43, 42, 41 and 53% in RPBE; 4, 5, 35 and 24% in ωB97M-V.", "Energies are electronic ones, extrapolated to no smearing, with no zero-point, thermal or entropy terms and no spin–orbit coupling. They hold for this slab and coverage, and the slab's size wasn't varied for this case.", "These are differences between minima. No barrier was calculated, nor any decomposition of the ligands, and each gas is the one written molecule, though some would condense or form larger ones.", "A conversion counts from the free reagent and the bare surface, so it includes the binding of all that stays. The merely adsorbed reagent may lie far lower, so a negative value doesn't show that the oxide is etched."], "values": [{"quantity": "energy of the conversion", "definition": "[the starting surface] + ZrCl₄ → [the surface with 1 Zr in place of its Ga atom, and 1 Cl adsorbed] + GaCl₃", "eV": {"r²SCAN+rVV10": -2.17, "HSE06-D3(BJ)": -2.53, "rev-vdW-DF2": -2.21, "RPBE": -2.38, "ωB97M-V": -2.4}, "agreement": "The 4 methods with dispersion agree on the sign, and span 0.36 eV, or 17% of r²SCAN+rVV10's value. RPBE, without dispersion, has the same sign as r²SCAN+rVV10."}], "notes": ["In the converted surface, 2 of the surface's own O have changed site. That state's energy includes this, on which the methods can differ much."], "states": {"about": "All of these are r²SCAN+rVV10's, unless a key names another method. An atom's number is its place in the cell, and a bonded neighbour is any atom within about 1.3 times the sum of the covalent radii. A slab's gap and edges are those of the whole thin slab at its k-points, surface states and underside included, so they aren't the material's own. Where a molecule has no bound empty level, its LUMO is a state of its box. The dipole is the whole cell's, and is positive where its positive end is on top. Numbers differ from state to state. Positions are those of the reacting atom, its ligands and their bonded neighbours, or of the atoms around a vacancy, with the vacuum along +z.", "each": [{"state": "the starting surface", "formula": "Ga₄₈O₇₂", "bonded_neighbours_Å": {"Ga104": "O111 1.73, O116 1.79, O98 1.83"}, "bonds_that_tie_it_to_the_surface_Å": {"Ga104": [1.73, 1.79, 1.83]}, "bader_charges_e": {"Ga104": 1.85}, "gap_eV": {"r²SCAN+rVV10": 1.92, "HSE06-D3(BJ)": 3.11}, "band_edges_from_the_vacuum_eV": {"r²SCAN+rVV10": {"highest_filled": -6.41, "lowest_empty": -4.48}, "HSE06-D3(BJ)": {"highest_filled": -7.19, "lowest_empty": -4.08}}, "dipole_e_Å": 0.0, "positions_Å": "O98 4.44 11.78 12.22; Ga104 4.29 10.41 13.43; O111 2.68 9.92 13.80; O116 5.84 9.57 13.76"}, {"state": "ZrCl₄", "formula": "ZrCl₄", "bonded_neighbours_Å": {"Zr1": "Cl5 2.32, Cl2 2.32, Cl4 2.32, Cl3 2.32"}, "bader_charges_e": {"Zr1": 2.35, "Cl5": -0.59}}, {"state": "the surface with 1 Zr in place of its Ga atom, and 1 Cl adsorbed", "formula": "Ga₄₇ZrO₇₂Cl", "other_starts_relaxed_by_dft_lie_higher_by_eV": [0.1, 0.1, 0.35, 0.36], "bonded_neighbours_Å": {"Zr120": "O110 1.91, O115 1.96, O109 2.03, O98 2.07"}, "bonds_that_tie_it_to_the_surface_Å": {"Zr120": [1.91, 1.96, 2.03, 2.07]}, "ligands'_bonds_to_metal_atoms_Å": ["Cl: Cl121–Ga101 2.38, Cl121–Ga103 2.25"], "bader_charges_e": {"Zr120": 2.58, "Cl121": -0.56}, "gap_eV": {"r²SCAN+rVV10": 1.86, "HSE06-D3(BJ)": 3.04}, "band_edges_from_the_vacuum_eV": {"r²SCAN+rVV10": {"highest_filled": -6.49, "lowest_empty": -4.63}, "HSE06-D3(BJ)": {"highest_filled": -7.3, "lowest_empty": -4.26}}, "dipole_e_Å": -0.17, "positions_Å": "O98 4.40 11.84 12.33; Ga101 1.20 12.66 14.03; Ga103 -1.36 10.67 13.76; O109 2.78 12.22 14.74; O110 6.15 11.91 14.96; O115 4.87 9.31 14.25; Zr120 4.49 11.23 14.30; Cl121 -0.45 11.77 15.49"}, {"state": "GaCl₃", "formula": "GaCl₃", "bonded_neighbours_Å": {"Ga1": "Cl4 2.10, Cl3 2.10, Cl2 2.10"}, "bader_charges_e": {"Ga1": 1.61, "Cl2": -0.54, "Cl3": -0.54, "Cl4": -0.54}, "homo_lumo_gap_eV": {"r²SCAN+rVV10": 5.66, "HSE06-D3(BJ)": 6.61}, "positions_Å": "Ga1 7.93 8.04 7.93; Cl2 7.78 6.52 9.37; Cl3 6.42 9.49 7.78; Cl4 9.58 8.11 6.63"}]}, "run_times": ["r²SCAN+rVV10 relaxation in our DFT code, with the learned potential PET-MAD choosing the steps, 6 runs (120 to 121 atoms): 45 to 182 s each on 16 vCPUs (AMD EPYC, Intel Xeon).", "r²SCAN+rVV10 single point in our DFT code, with a search for lower electronic states, 6 runs (120 to 121 atoms): 66 to 300 s each on 16 vCPUs (AMD EPYC, Intel Xeon).", "search for low forms with the learned potential PET-MAD and D3(BJ), 4 runs (121 to 122 atoms): 1,952 to 3,178 s each on 16 vCPUs (AMD EPYC).", "search for low forms with the learned potential PET-MAD and D3(BJ) (120 atoms): 2,287 s on 32 vCPUs (AMD EPYC).", "rev-vdW-DF2 single point in our DFT code, with a search for lower electronic states, 2 runs (120 to 121 atoms): 42 to 121 s each on 16 vCPUs (AMD EPYC, Intel Xeon).", "RPBE single point in our DFT code, with a search for lower electronic states, 2 runs (120 to 121 atoms): 30 to 58 s each on 16 vCPUs (AMD EPYC, Intel Xeon).", "HSE06-D3(BJ) single point in our DFT code, with a search for lower electronic states (120 atoms): 12 s on one H200.", "ωB97M-V single point in our DFT code, with a search for lower electronic states (120 atoms): 27 s on one H200.", "search for a molecule's low forms with the learned potential OrbMol-v2, 2 runs (4 to 5 atoms): 11 to 20 s each on 8 vCPUs (AMD EPYC, Intel Xeon).", "r²SCAN+rVV10 relaxation of a molecule in our DFT code, with the learned potential OrbMol-v2 choosing the steps, 2 runs (4 to 5 atoms): 17 to 19 s each on 16 vCPUs (AMD EPYC).", "r²SCAN+rVV10 single point of a molecule in our DFT code, with a search for lower electronic states, 2 runs (4 to 5 atoms): 33 to 36 s each on 8 vCPUs (AMD EPYC).", "rev-vdW-DF2 single point of a molecule in our DFT code, with a search for lower electronic states, 2 runs (4 to 5 atoms): 19 to 20 s each on 8 vCPUs (AMD EPYC).", "RPBE single point of a molecule in our DFT code, with a search for lower electronic states, 2 runs (4 to 5 atoms): 10 to 12 s each on 8 vCPUs (AMD EPYC).", "HSE06-D3(BJ) single point of a molecule in our DFT code, with a search for lower electronic states (5 atoms): 12 s on one H200.", "ωB97M-V single point of a molecule in our DFT code, with a search for lower electronic states (5 atoms): 21 s on one H100.", "HSE06-D3(BJ) single point in our DFT code, with a search for lower electronic states (121 atoms): 393 s on 16 vCPUs (AMD EPYC).", "ωB97M-V single point in our DFT code, with a search for lower electronic states (121 atoms): 2,222 s on 16 vCPUs (Intel Xeon).", "HSE06-D3(BJ) single point of a molecule in our DFT code, with a search for lower electronic states (4 atoms): 27 s on 8 vCPUs (AMD EPYC).", "ωB97M-V single point of a molecule in our DFT code, with a search for lower electronic states (4 atoms): 56 s on 8 vCPUs (AMD EPYC)."]}